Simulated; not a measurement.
{"formula": "CrW2O6", "space_group": "P3", "property": "electric field gradients and quadrupole couplings", "method": {"name": "r²SCAN+U (U = 1 eV on Cr and 3 eV on W)", "program": "dft", "known_error": "In our tests on 74 crystals, none a known magnet or with a U, 83 quadrupole couplings lay typically 10% from the measured ones, but small ones can be far off, and in four salts with nearly degenerate d orbitals Fe's Mössbauer splittings were mostly 1.6 to 3 times too large."}, "notes": ["The gradients are for atoms at rest. Vzz is the tensor's principal value of largest size. A coupling is the size of eQVzz/h, for the isotope's tabulated quadrupole moment Q (Stone, IAEA, INDC(NDS)-0833, 2021). A site's number counts its element's sites in the structure's order.", "Spin–orbit coupling is left out, which can move the gradients at and beside W. In our tests it moved some heavy elements' by next to nothing, and Bi's in Bi₂Se₃ by over half.", "We haven't compared a gradient at W1 and W2 with measurement, so the known error doesn't cover it.", "The gradients are those of the magnetic state, whose order, uneven filling of the orbitals or slight distortion can give a site a gradient or an asymmetry that the structure's symmetry forbids. Where it makes a site's atoms differ, the largest is given. An NQR line leaves out the hyperfine field of that order, which would split it.", "The remaining notes are on the crystal's structure and ground state.", "The gap in r²SCAN+U may be too narrow, but a U on Mo or W can also open a gap in a crystal that is really a metal.", "The magnetic orders were compared without spin–orbit coupling, which is strong on W, and can change which is lowest.", "r²SCAN+U can choose the wrong magnetic order, or give one to a crystal that really has none.", "With a U, an order of the d orbitals can distort a crystal far more than it really does."], "caution": "Some of these results are doubtful; see the notes after them.", "values": {"sites": {"Cr1": {"Vzz_1e21_V_per_m2": 0.36, "asymmetry": 0.0, "isotope": "53Cr", "quadrupole_coupling_size_MHz": 1.32, "highest_NQR_line_MHz": 0.659}, "Cr2": {"Vzz_1e21_V_per_m2": 1.01, "asymmetry": 0.0, "isotope": "53Cr", "quadrupole_coupling_size_MHz": 3.68, "highest_NQR_line_MHz": 1.84}, "Cr3": {"Vzz_1e21_V_per_m2": 0.59, "asymmetry": 0.0, "isotope": "53Cr", "quadrupole_coupling_size_MHz": 2.15, "highest_NQR_line_MHz": 1.08}, "W1": {"Vzz_1e21_V_per_m2": -20.0, "asymmetry": 0.61}, "W2": {"Vzz_1e21_V_per_m2": 9.29, "asymmetry": 0.57}, "O1": {"Vzz_1e21_V_per_m2": -4.92, "asymmetry": 0.8, "Vzz_axis": "at 87° to its shortest bond (to W)", "isotope": "17O", "quadrupole_coupling_size_MHz": 3.05, "highest_NQR_line_MHz": 0.833}, "O2": {"Vzz_1e21_V_per_m2": 3.63, "asymmetry": 0.98, "isotope": "17O", "quadrupole_coupling_size_MHz": 2.24, "highest_NQR_line_MHz": 0.596}, "O3": {"Vzz_1e21_V_per_m2": -4.75, "asymmetry": 0.76, "Vzz_axis": "at 76° to its shortest bond (to Cr)", "isotope": "17O", "quadrupole_coupling_size_MHz": 2.94, "highest_NQR_line_MHz": 0.809}, "O4": {"Vzz_1e21_V_per_m2": -6.04, "asymmetry": 0.54, "Vzz_axis": "at 87° to its shortest bond (to Cr)", "isotope": "17O", "quadrupole_coupling_size_MHz": 3.74, "highest_NQR_line_MHz": 1.07}, "O5": {"Vzz_1e21_V_per_m2": -4.89, "asymmetry": 0.49, "Vzz_axis": "at 79° to its shortest bond (to Cr)", "isotope": "17O", "quadrupole_coupling_size_MHz": 3.03, "highest_NQR_line_MHz": 0.871}, "O6": {"Vzz_1e21_V_per_m2": -3.8, "asymmetry": 0.23, "Vzz_axis": "at 88° to its shortest bond (to W)", "isotope": "17O", "quadrupole_coupling_size_MHz": 2.35, "highest_NQR_line_MHz": 0.699}}}, "structure": {"cell": {"a": 8.665, "c": 4.52}, "sites": [["Cr", "1a", 0, 0, 0], ["Cr", "1b", "1/3", "2/3", 0.0034], ["Cr", "1c", "2/3", "1/3", 0.4957], ["W", "3d", 0.0229, 0.3389, 0.495], ["W", "3d", 0.3546, 0.3304, 0.9927], ["O", "3d", 0.0911, 0.8641, 0.7638], ["O", "3d", 0.11, 0.551, 0.77], ["O", "3d", 0.2061, 0.7621, 0.2341], ["O", "3d", 0.2263, 0.0993, 0.2227], ["O", "3d", 0.4458, 0.2122, 0.7241], ["O", "3d", 0.5499, 0.4415, 0.2587]], "relaxed_in": "r²SCAN+U (U = 1 eV on Cr and 3 eV on W)", "starting_structure": "a calculated one from the Alexandria database"}, "ground_state": {"method": "r²SCAN+U", "program": "dft", "energy_above_hull_meV_per_atom": 40, "magnetic_order": "ferromagnetic", "kind_of_order_is_decided_in_this_method": false}, "notes_on_the_results": {"notes": ["By Löwdin's projections, O1's p orbital along the axis of Vzz holds 1.73 electrons, and the two across it 1.63 each on average; O4's p orbital along the axis of Vzz holds 1.76 electrons, and the two across it 1.63 each on average; O5's p orbital along the axis of Vzz holds 1.74 electrons, and the two across it 1.64 each on average. These counts move charge from anions to cations, so they compare only between sites with like neighbours, and to about 0.03 electron. In our tests an imbalance of under 0.2 electron followed the gradient poorly.", "Where the asymmetry is near 1, Vzz's sign and axis say little.", "The remaining notes are on the crystal's structure and ground state.", "The crystal's relaxation began in space group P321 with 27 atoms in the primitive cell, and didn't keep that symmetry.", "The magnetic order is undecided, since the lowest states are too close to rank with confidence.", "The electrons with a U may settle in several states, and this is the lowest that a search found in this cell."]}, "run_times": {"this_property": ["r²SCAN+U single point with electric field gradients (54 atoms, 81 k-points, spin-polarised): 2.9 min on 16 vCPUs (AMD EPYC).", "r²SCAN+U single point (54 atoms, 81 k-points, spin-polarised): 4.2 min on 16 vCPUs (AMD EPYC).", "Together these used 1.9 vCPU-hours."]}}